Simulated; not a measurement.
{"material": "amorphous Al₀.₉Pr₀.₁O₁.₅ on GaN", "family": "amorphous insulators on GaN and silicon carbide", "design": {"channel": "GaN", "host": "Al", "guest": "Pr", "share": 0.1, "nitrogen": 0}, "what": "one periodic stack of amorphous Al₀.₉Pr₀.₁O₁.₅ and GaN(0001), with two interfaces", "formula": "Al45Ga120Pr5H18N120O84", "method": "Quenched from the melt with the learned potential PET-MAD, and partly relaxed in r²SCAN (our DFT code) with the channel's inner planes held. The barriers use this stack's line-up, HSE06 edges for the channel, and dielectric-dependent PBE0 edges for the vibrating glass. The channel is two mirrored halves, whose backs are capped with hydrogen and face each other across a gap.", "check_against_measurements": {"summary": "Barriers for holes were compared with 18 photoemission values from three groups, mostly of simple oxides on GaN. A change of insulator within one group's values was 0.63 eV off, against 1.03 eV for predicting no change, but among the metal oxides alone it was hardly better than predicting no change. Barriers for electrons failed the same check (1.6 eV off, no better than no change), and oxynitrides, the interface's own dipole and the other properties are unchecked.", "properties": {"barrier for holes": {"bar": "missed, with an error in a change of 0.63 eV, where 0.5 was allowed and predicting no change gives 1.03", "least_change_taken_as_resolved": "0.65 eV"}}, "failed": {"barrier for electrons": "an error in a change of 1.63 eV, against a bar of 0.50 and 1.60 for predicting no change"}}, "known_limit": "Against 12 measured cases on GaN and SiC, ten of this method's conduction edges were within about 0.8 eV, as often high as low. MgO's was about 3 eV too low, and that of an oxide of Al and Ti 1.5 eV too high. So a change in the barrier for electrons between insulators was no better than predicting none. Where our DFT code holds a lanthanide's 4f shell in the core, it uses pslibrary's PAW files with an added f projector. That projector was set by agreement with VASP, so a repeat in VASP isn't wholly independent.", "caveats": ["The learned potential treated Pr as La. DFT has Pr with its 4f shell in the core, so the edges leave out any 4f levels.", "By our own rule, a cell is partly crystallised if its cations' strongest Bragg peak is over half a perfect crystal's. Glassy ones have 0.15 to 0.4 of it, and some lie between.", "The hybrid's gaps of these glasses can miss those of real films by about 2 eV either way. Silica's is 9.9 eV against a measured 8.9 (Afanas'ev and Stesmans, 2000), and MgO's barriers on GaN are 2.3 eV for holes and 0.1 for electrons, against a measured 1.2 and 2.8 (Supardan and colleagues, 2019)."], "against_photoemission": "This very pair wasn't compared. In the check's Al₂O₃ on GaN, the insulator's conduction edge over the channel's valence edge is 0.13 eV above the median of 3 series of measurements (whose values span 0.8 eV), and the barrier for holes is within 0.1 eV of the median of 2 series of measurements (whose values span 0.8 eV). This design may miss by another amount.", "quench_ps": 13.8, "partly_crystallised": false, "strongest_bragg_peak_of_the_cations": 0.204, "barriers_ev": {"electrons": 2.142, "holes": 1.692}, "r2scan_gap_at_one_k_point_ev": 2.206, "largest_force_left_ev_angstrom": 0.076, "structure_from_learned_potential": {"lattice_angstrom": [[9.567, 5.524, 0.0], [-9.567, 5.524, 0.0], [0.0, 0.0, 45.117]], "sites_fractional": [["Ga", 0.0001, 0.4958, 0.6193], ["Ga", 0.1652, 0.8283, 0.6204], ["Ga", 0.9941, 0.9958, 0.6223], ["Ga", 0.1726, 0.3371, 0.6223], ["Ga", 0.3355, 0.6684, 0.6181], ["Ga", 0.3301, 0.1593, 0.6243], ["Ga", 0.4983, 0.4907, 0.6216], ["Ga", 0.6659, 0.8312, 0.6217], ["Ga", 0.4991, 0.9946, 0.6186], ["Ga", 0.6623, 0.3335, 0.6216], ["Ga", 0.8394, 0.6614, 0.6243], ["Ga", 0.8279, 0.1658, 0.6224], ["N", 0.1654, 0.6635, 0.6063], ["N", 0.3307, 0.9961, 0.6077], ["N", 0.1652, 0.1635, 0.6097], ["N", 0.3364, 0.5001, 0.6062], ["N", 0.5037, 0.8318, 0.6051], ["N", 0.4926, 0.3235, 0.6072], ["N", 0.6703, 0.6624, 0.6102], ["N", 0.8299, 0.0007, 0.6078], ["N", 0.6648, 0.1679, 0.6074], ["N", 0.8322, 0.4963, 0.6072], ["N", 0.998, 0.8302, 0.6082], ["N", 0.9996, 0.3273, 0.6082], ["Ga", 0.1666, 0.6665, 0.5633], ["Ga", 0.3328, 0.0003, 0.5642], ["Ga", 0.1671, 0.1664, 0.5653], ["Ga", 0.3338, 0.4995, 0.5637], ["Ga", 0.5011, 0.8333, 0.5629], ["Ga", 0.4986, 0.3315, 0.5643], ["Ga", 0.6674, 0.6659, 0.5654], ["Ga", 0.8328, 0.0004, 0.5645], ["Ga", 0.6672, 0.1676, 0.5642], ["Ga", 0.8326, 0.4998, 0.5642], ["Ga", 0.999, 0.8326, 0.5646], ["Ga", 0.0, 0.3318, 0.5644], ["N", 0.0, 0.5, 0.5501], ["N", 0.1667, 0.8333, 0.5501], ["N", 0.0, 0.0, 0.5501], ["N", 0.1667, 0.3333, 0.5501], ["N", 0.3333, 0.6667, 0.5501], ["N", 0.3333, 0.1667, 0.5501], ["N", 0.5, 0.5, 0.5501], ["N", 0.6667, 0.8333, 0.5501], ["N", 0.5, 0.0, 0.5501], ["N", 0.6667, 0.3333, 0.5501], ["N", 0.8333, 0.6667, 0.5501], ["N", 0.8333, 0.1667, 0.5501], ["Ga", 0.0, 0.5, 0.5068], ["Ga", 0.1667, 0.8333, 0.5068], ["Ga", 0.0, 0.0, 0.5068], ["Ga", 0.1667, 0.3333, 0.5068], ["Ga", 0.3333, 0.6667, 0.5068], ["Ga", 0.3333, 0.1667, 0.5068], ["Ga", 0.5, 0.5, 0.5068], ["Ga", 0.6667, 0.8333, 0.5068], ["Ga", 0.5, 0.0, 0.5068], ["Ga", 0.6667, 0.3333, 0.5068], ["Ga", 0.8333, 0.6667, 0.5068], ["Ga", 0.8333, 0.1667, 0.5068], ["N", 0.1667, 0.6667, 0.4926], ["N", 0.3333, 1.0, 0.4926], ["N", 0.1667, 0.1667, 0.4926], ["N", 0.3333, 0.5, 0.4926], ["N", 0.5, 0.8333, 0.4926], ["N", 0.5, 0.3333, 0.4926], ["N", 0.6667, 0.6667, 0.4926], ["N", 0.8333, 1.0, 0.4926], ["N", 0.6667, 0.1667, 0.4926], ["N", 0.8333, 0.5, 0.4926], ["N", 0.0, 0.8333, 0.4926], ["N", 1.0, 0.3333, 0.4926], ["Ga", 0.1667, 0.6667, 0.4492], ["Ga", 0.3333, 1.0, 0.4492], ["Ga", 0.1667, 0.1667, 0.4492], ["Ga", 0.3333, 0.5, 0.4492], ["Ga", 0.5, 0.8333, 0.4492], ["Ga", 0.5, 0.3333, 0.4492], ["Ga", 0.6667, 0.6667, 0.4492], ["Ga", 0.8333, 1.0, 0.4492], ["Ga", 0.6667, 0.1667, 0.4492], ["Ga", 0.8333, 0.5, 0.4492], ["Ga", 0.0, 0.8333, 0.4492], ["Ga", 1.0, 0.3333, 0.4492], ["N", 0.0, 0.5, 0.435], ["N", 0.1667, 0.8333, 0.435], ["N", 0.0, 0.0, 0.435], ["N", 0.1667, 0.3333, 0.435], ["N", 0.3333, 0.6667, 0.435], ["N", 0.3333, 0.1667, 0.435], ["N", 0.5, 0.5, 0.435], ["N", 0.6667, 0.8333, 0.435], ["N", 0.5, 0.0, 0.435], ["N", 0.6667, 0.3333, 0.435], ["N", 0.8333, 0.6667, 0.435], ["N", 0.8333, 0.1667, 0.435], ["Ga", 0.0, 0.5, 0.3916], ["Ga", 0.1667, 0.8333, 0.3916], ["Ga", 0.0, 0.0, 0.3916], ["Ga", 0.1667, 0.3333, 0.3916], ["Ga", 0.3333, 0.6667, 0.3916], ["Ga", 0.3333, 0.1667, 0.3916], ["Ga", 0.5, 0.5, 0.3916], ["Ga", 0.6667, 0.8333, 0.3916], ["Ga", 0.5, 0.0, 0.3916], ["Ga", 0.6667, 0.3333, 0.3916], ["Ga", 0.8333, 0.6667, 0.3916], ["Ga", 0.8333, 0.1667, 0.3916], ["N", 0.1667, 0.6667, 0.3774], ["N", 0.3333, 1.0, 0.3774], ["N", 0.1667, 0.1667, 0.3774], ["N", 0.3333, 0.5, 0.3774], ["N", 0.5, 0.8333, 0.3774], ["N", 0.5, 0.3333, 0.3774], ["N", 0.6667, 0.6667, 0.3774], ["N", 0.8333, 1.0, 0.3774], ["N", 0.6667, 0.1667, 0.3774], ["N", 0.8333, 0.5, 0.3774], ["N", 0.0, 0.8333, 0.3774], ["N", 1.0, 0.3333, 0.3774], ["H", 0.3333, 1.0, 0.3548], ["H", 0.1667, 0.1667, 0.3548], ["H", 0.3333, 0.5, 0.3548], ["H", 0.5, 0.8333, 0.3548], ["H", 0.6667, 0.6667, 0.3548], ["H", 0.6667, 0.1667, 0.3548], ["H", 0.8333, 0.5, 0.3548], ["H", 0.0, 0.8333, 0.3548], ["H", 1.0, 0.3333, 0.3548], ["Ga", 0.0016, 0.495, 0.9995], ["Ga", 0.172, 0.8402, 0.0031], ["Ga", 0.0067, 0.0065, 0.0036], ["Ga", 0.1724, 0.3365, 0.9984], ["Ga", 0.3421, 0.6792, 0.9986], ["Ga", 0.3381, 0.1731, 0.0017], ["Ga", 0.5156, 0.5067, 0.9968], ["Ga", 0.6753, 0.8374, 0.0008], ["Ga", 0.5141, 0.0077, 0.9978], ["Ga", 0.6696, 0.3365, 0.0008], ["Ga", 0.8443, 0.6739, 0.0021], ["Ga", 0.8428, 0.1681, 0.0003], ["N", 0.1688, 0.6672, 0.0132], ["N", 0.3458, 0.0069, 0.0133], ["N", 0.1726, 0.1733, 0.0157], ["N", 0.3439, 0.5082, 0.0102], ["N", 0.509, 0.8405, 0.0142], ["N", 0.5052, 0.3401, 0.0149], ["N", 0.6738, 0.6702, 0.0141], ["N", 0.8379, 0.0014, 0.0158], ["N", 0.6764, 0.172, 0.0139], ["N", 0.8384, 0.5026, 0.0138], ["N", 0.0074, 0.8398, 0.0167], ["N", 0.0078, 0.3349, 0.015], ["Ga", 0.1667, 0.6655, 0.0571], ["Ga", 0.3364, 0.0018, 0.0574], ["Ga", 0.1674, 0.1683, 0.0582], ["Ga", 0.3352, 0.501, 0.0558], ["Ga", 0.5013, 0.8347, 0.0573], ["Ga", 0.501, 0.3351, 0.0576], ["Ga", 0.6666, 0.6665, 0.0574], ["Ga", 0.8333, 0.0002, 0.0583], ["Ga", 0.6679, 0.1669, 0.0572], ["Ga", 0.834, 0.4998, 0.0574], ["Ga", 0.0006, 0.834, 0.059], ["Ga", 0.0011, 0.3331, 0.0576], ["N", 0.0, 0.5, 0.0718], ["N", 0.1667, 0.8333, 0.0718], ["N", 0.0, 0.0, 0.0718], ["N", 0.1667, 0.3333, 0.0718], ["N", 0.3333, 0.6667, 0.0718], ["N", 0.3333, 0.1667, 0.0718], ["N", 0.5, 0.5, 0.0718], ["N", 0.6667, 0.8333, 0.0718], ["N", 0.5, 0.0, 0.0718], ["N", 0.6667, 0.3333, 0.0718], ["N", 0.8333, 0.6667, 0.0718], ["N", 0.8333, 0.1667, 0.0718], ["Ga", 0.0, 0.5, 0.1151], ["Ga", 0.1667, 0.8333, 0.1151], ["Ga", 0.0, 0.0, 0.1151], ["Ga", 0.1667, 0.3333, 0.1151], ["Ga", 0.3333, 0.6667, 0.1151], ["Ga", 0.3333, 0.1667, 0.1151], ["Ga", 0.5, 0.5, 0.1151], ["Ga", 0.6667, 0.8333, 0.1151], ["Ga", 0.5, 0.0, 0.1151], ["Ga", 0.6667, 0.3333, 0.1151], ["Ga", 0.8333, 0.6667, 0.1151], ["Ga", 0.8333, 0.1667, 0.1151], ["N", 0.1667, 0.6667, 0.1293], ["N", 0.3333, 1.0, 0.1293], ["N", 0.1667, 0.1667, 0.1293], ["N", 0.3333, 0.5, 0.1293], ["N", 0.5, 0.8333, 0.1293], ["N", 0.5, 0.3333, 0.1293], ["N", 0.6667, 0.6667, 0.1293], ["N", 0.8333, 1.0, 0.1293], ["N", 0.6667, 0.1667, 0.1293], ["N", 0.8333, 0.5, 0.1293], ["N", 0.0, 0.8333, 0.1293], ["N", 1.0, 0.3333, 0.1293], ["Ga", 0.1667, 0.6667, 0.1727], ["Ga", 0.3333, 1.0, 0.1727], ["Ga", 0.1667, 0.1667, 0.1727], ["Ga", 0.3333, 0.5, 0.1727], ["Ga", 0.5, 0.8333, 0.1727], ["Ga", 0.5, 0.3333, 0.1727], ["Ga", 0.6667, 0.6667, 0.1727], ["Ga", 0.8333, 1.0, 0.1727], ["Ga", 0.6667, 0.1667, 0.1727], ["Ga", 0.8333, 0.5, 0.1727], ["Ga", 0.0, 0.8333, 0.1727], ["Ga", 1.0, 0.3333, 0.1727], ["N", 0.0, 0.5, 0.1869], ["N", 0.1667, 0.8333, 0.1869], ["N", 0.0, 0.0, 0.1869], ["N", 0.1667, 0.3333, 0.1869], ["N", 0.3333, 0.6667, 0.1869], ["N", 0.3333, 0.1667, 0.1869], ["N", 0.5, 0.5, 0.1869], ["N", 0.6667, 0.8333, 0.1869], ["N", 0.5, 0.0, 0.1869], ["N", 0.6667, 0.3333, 0.1869], ["N", 0.8333, 0.6667, 0.1869], ["N", 0.8333, 0.1667, 0.1869], ["Ga", 0.0, 0.5, 0.2303], ["Ga", 0.1667, 0.8333, 0.2303], ["Ga", 0.0, 0.0, 0.2303], ["Ga", 0.1667, 0.3333, 0.2303], ["Ga", 0.3333, 0.6667, 0.2303], ["Ga", 0.3333, 0.1667, 0.2303], ["Ga", 0.5, 0.5, 0.2303], ["Ga", 0.6667, 0.8333, 0.2303], ["Ga", 0.5, 0.0, 0.2303], ["Ga", 0.6667, 0.3333, 0.2303], ["Ga", 0.8333, 0.6667, 0.2303], ["Ga", 0.8333, 0.1667, 0.2303], ["N", 0.1667, 0.6667, 0.2444], ["N", 0.3333, 1.0, 0.2444], ["N", 0.1667, 0.1667, 0.2444], ["N", 0.3333, 0.5, 0.2444], ["N", 0.5, 0.8333, 0.2444], ["N", 0.5, 0.3333, 0.2444], ["N", 0.6667, 0.6667, 0.2444], ["N", 0.8333, 1.0, 0.2444], ["N", 0.6667, 0.1667, 0.2444], ["N", 0.8333, 0.5, 0.2444], ["N", 0.0, 0.8333, 0.2444], ["N", 1.0, 0.3333, 0.2444], ["H", 0.3333, 1.0, 0.2671], ["H", 0.1667, 0.1667, 0.2671], ["H", 0.3333, 0.5, 0.2671], ["H", 0.5, 0.8333, 0.2671], ["H", 0.6667, 0.6667, 0.2671], ["H", 0.6667, 0.1667, 0.2671], ["H", 0.8333, 0.5, 0.2671], ["H", 0.0, 0.8333, 0.2671], ["H", 1.0, 0.3333, 0.2671], ["Al", 0.1273, 0.4782, 0.7329], ["Al", 0.724, 0.7302, 0.8347], ["Al", 0.3399, 0.0496, 0.9042], ["O", 0.008, 0.5494, 0.8537], ["O", 0.3533, 0.2982, 0.7171], ["O", 0.168, 0.3229, 0.755], ["O", 0.9726, 0.7366, 0.8064], ["O", 0.7567, 0.773, 0.7161], ["O", 0.8152, 0.6612, 0.8557], ["O", 0.3374, 0.8938, 0.9103], ["O", 0.8614, 0.1466, 0.9604], ["O", 0.4641, 0.4546, 0.6615], ["O", 0.3699, 0.5387, 0.8728], ["Al", 0.2959, 0.9492, 0.7746], ["Al", 0.8492, 0.4602, 0.7443], ["Al", 0.3293, 0.3654, 0.8771], ["Al", 0.7297, 0.5247, 0.8817], ["O", 0.648, 0.796, 0.8621], ["O", 0.4019, 0.1058, 0.7562], ["O", 0.8418, 0.8802, 0.816], ["Al", 0.6956, 0.9695, 0.8755], ["O", 0.6377, 0.1388, 0.7585], ["Al", 0.2666, 0.9434, 0.8391], ["Pr", 0.2253, 0.6506, 0.8814], ["Al", 0.5517, 0.869, 0.9387], ["O", 0.8183, 0.5441, 0.9153], ["O", 0.5431, 0.1787, 0.8168], ["O", 0.0615, 0.088, 0.8149], ["Al", 0.2632, 0.7577, 0.7355], ["O", 0.8882, 0.0322, 0.7138], ["O", 0.382, 0.882, 0.8297], ["O", 0.5707, 0.5095, 0.9557], ["O", 0.6211, 0.0715, 0.8648], ["O", 0.6443, 0.3557, 0.6617], ["Al", 0.9477, 0.4963, 0.9257], ["Al", 0.5094, 0.8273, 0.6813], ["Al", 0.6315, 0.1144, 0.6823], ["O", 0.343, 0.901, 0.7091], ["O", 0.6854, 0.3645, 0.8655], ["O", 0.1004, 0.6659, 0.9216], ["O", 0.4823, 0.5461, 0.753], ["Al", 0.1797, 0.1855, 0.9379], ["O", 0.9776, 0.44, 0.9602], ["O", 0.049, 0.4229, 0.9051], ["O", 0.706, 0.4015, 0.7664], ["O", 0.8044, 0.1957, 0.6643], ["Al", 0.5303, 0.6641, 0.8876], ["O", 0.048, 0.3422, 0.7068], ["O", 0.9642, 0.9841, 0.6621], ["O", 0.5121, 0.9778, 0.6584], ["O", 0.6252, 0.3069, 0.9612], ["Al", 0.043, 0.6543, 0.6812], ["Al", 0.7577, 0.4944, 0.6877], ["O", 0.5355, 0.1762, 0.7028], ["O", 0.2138, 0.9763, 0.8048], ["O", 0.4102, 0.8813, 0.7626], ["O", 0.1644, 0.8127, 0.6617], ["O", 0.6581, 0.8601, 0.7604], ["O", 0.5599, 0.0253, 0.9559], ["O", 0.2686, 0.6131, 0.7521], ["O", 0.4704, 0.6554, 0.7015], ["O", 0.9903, 0.2712, 0.813], ["Al", 0.8743, 0.0596, 0.8159], ["O", 0.7126, 0.9799, 0.9138], ["O", 0.8761, 0.0957, 0.7714], ["O", 0.9149, 0.6323, 0.7247], ["O", 0.1641, 0.2554, 0.8621], ["O", 0.4479, 0.3548, 0.8497], ["Pr", 0.8769, 0.3075, 0.8668], ["Al", 0.9924, 0.2935, 0.9379], ["Al", 0.8509, 0.9954, 0.9392], ["Al", 0.5525, 0.0284, 0.8293], ["O", 0.1633, 0.8611, 0.9624], ["O", 0.3649, 0.7569, 0.9604], ["Al", 0.5891, 0.6168, 0.7211], ["Pr", 0.12, 0.173, 0.6989], ["Al", 0.2526, 0.9608, 0.6862], ["O", 0.5806, 0.6065, 0.8155], ["O", 0.9776, 0.414, 0.7575], ["O", 0.6835, 0.8467, 0.9595], ["Al", 0.9799, 0.684, 0.8413], ["O", 0.0084, 0.1446, 0.9171], ["O", 0.6256, 0.585, 0.9002], ["O", 0.8231, 0.3923, 0.706], ["O", 0.3389, 0.3098, 0.9131], ["O", 0.6688, 0.8466, 0.6631], ["O", 0.8773, 0.8446, 0.9186], ["Al", 0.0139, 0.9092, 0.7995], ["O", 0.3584, 0.0873, 0.8646], ["O", 0.2919, 0.4227, 0.8104], ["Al", 0.7397, 0.6414, 0.9345], ["Al", 0.519, 0.2419, 0.8523], ["O", 0.6004, 0.9774, 0.7083], ["Al", 0.3553, 0.3633, 0.7538], ["Al", 0.8184, 0.9013, 0.6861], ["O", 0.9623, 0.8983, 0.7608], ["Al", 0.4803, 0.3234, 0.9409], ["O", 0.0128, 0.0099, 0.9623], ["Al", 0.0184, 0.8097, 0.7363], ["Al", 0.483, 0.3072, 0.6898], ["Al", 0.1476, 0.2711, 0.824], ["Al", 0.8264, 0.9195, 0.7449], ["O", 0.8596, 0.0721, 0.8568], ["O", 0.0044, 0.4978, 0.6603], ["O", 0.3683, 0.6821, 0.658], ["O", 0.3281, 0.209, 0.9622], ["O", 0.116, 0.8369, 0.8596], ["Al", 0.6888, 0.0262, 0.771], ["O", 0.8748, 0.6416, 0.6656], ["O", 0.1501, 0.3154, 0.9575], ["Al", 0.3616, 0.5284, 0.6734], ["O", 0.5, 0.1959, 0.916], ["Pr", 0.0234, 0.0087, 0.8759], ["Pr", 0.4492, 0.6944, 0.7848], ["Al", 0.5561, 0.2455, 0.7761], ["Al", 0.0207, 0.8692, 0.9439], ["Al", 0.4938, 0.0397, 0.7319], ["O", 0.1413, 0.6253, 0.7092], ["O", 0.4701, 0.7491, 0.9094], ["O", 0.6165, 0.4815, 0.707], ["Al", 0.4537, 0.4305, 0.8144], ["O", 0.8747, 0.7078, 0.962], ["O", 0.8049, 0.2863, 0.9181], ["Al", 0.0035, 0.2793, 0.7729], ["O", 0.2001, 0.3746, 0.6623], ["O", 0.172, 0.024, 0.9173], ["O", 0.1568, 0.8098, 0.7554], ["O", 0.6802, 0.0112, 0.81], ["O", 0.1089, 0.935, 0.7079], ["Al", 0.6416, 0.1918, 0.9363], ["Al", 0.9283, 0.3494, 0.6839], ["O", 0.3223, 0.133, 0.6668], ["O", 0.4395, 0.3228, 0.7841], ["Al", 0.2464, 0.7919, 0.9409]]}, "structure_after_r2scan": {"lattice_angstrom": [[9.567, 5.524, 0.0], [-9.567, 5.524, 0.0], [0.0, 0.0, 45.117]], "sites_fractional": [["Ga", 0.9975, 0.4962, 0.6201], ["Ga", 0.162, 0.8276, 0.6215], ["Ga", 0.9917, 0.9959, 0.6225], ["Ga", 0.1698, 0.3367, 0.6225], ["Ga", 0.3338, 0.6685, 0.6181], ["Ga", 0.3273, 0.1592, 0.6244], ["Ga", 0.4957, 0.4904, 0.6217], ["Ga", 0.6638, 0.8315, 0.6218], ["Ga", 0.4965, 0.9942, 0.6188], ["Ga", 0.6594, 0.3329, 0.6216], ["Ga", 0.8359, 0.6609, 0.6243], ["Ga", 0.8249, 0.1656, 0.6225], ["N", 0.1631, 0.6637, 0.6067], ["N", 0.3276, 0.9952, 0.608], ["N", 0.163, 0.1635, 0.6096], ["N", 0.3339, 0.4998, 0.6063], ["N", 0.5021, 0.8319, 0.6051], ["N", 0.4902, 0.3235, 0.6071], ["N", 0.6675, 0.6625, 0.61], ["N", 0.8278, 0.0009, 0.6079], ["N", 0.6622, 0.1674, 0.6073], ["N", 0.8298, 0.4959, 0.6073], ["N", 0.9958, 0.8302, 0.6085], ["N", 0.9971, 0.3279, 0.6085], ["Ga", 0.1661, 0.6666, 0.5637], ["Ga", 0.3322, 0.0001, 0.5645], ["Ga", 0.1667, 0.1664, 0.5655], ["Ga", 0.3336, 0.4995, 0.5639], ["Ga", 0.5011, 0.8333, 0.563], ["Ga", 0.4982, 0.3315, 0.5644], ["Ga", 0.6672, 0.666, 0.5655], ["Ga", 0.8326, 0.0005, 0.5646], ["Ga", 0.6668, 0.1676, 0.5642], ["Ga", 0.8325, 0.4998, 0.5643], ["Ga", 0.9989, 0.8326, 0.5649], ["Ga", 0.9998, 0.3321, 0.5647], ["N", 0.0, 0.5, 0.5501], ["N", 0.1667, 0.8333, 0.5501], ["N", 0.0, 0.0, 0.5501], ["N", 0.1667, 0.3333, 0.5501], ["N", 0.3333, 0.6667, 0.5501], ["N", 0.3333, 0.1667, 0.5501], ["N", 0.5, 0.5, 0.5501], ["N", 0.6667, 0.8333, 0.5501], ["N", 0.5, 0.0, 0.5501], ["N", 0.6667, 0.3333, 0.5501], ["N", 0.8333, 0.6667, 0.5501], ["N", 0.8333, 0.1667, 0.5501], ["Ga", 0.0, 0.5, 0.5068], ["Ga", 0.1667, 0.8333, 0.5068], ["Ga", 0.0, 0.0, 0.5068], ["Ga", 0.1667, 0.3333, 0.5068], ["Ga", 0.3333, 0.6667, 0.5068], ["Ga", 0.3333, 0.1667, 0.5068], ["Ga", 0.5, 0.5, 0.5068], ["Ga", 0.6667, 0.8333, 0.5068], ["Ga", 0.5, 0.0, 0.5068], ["Ga", 0.6667, 0.3333, 0.5068], ["Ga", 0.8333, 0.6667, 0.5068], ["Ga", 0.8333, 0.1667, 0.5068], ["N", 0.1667, 0.6667, 0.4926], ["N", 0.3333, 1.0, 0.4926], ["N", 0.1667, 0.1667, 0.4926], ["N", 0.3333, 0.5, 0.4926], ["N", 0.5, 0.8333, 0.4926], ["N", 0.5, 0.3333, 0.4926], ["N", 0.6667, 0.6667, 0.4926], ["N", 0.8333, 1.0, 0.4926], ["N", 0.6667, 0.1667, 0.4926], ["N", 0.8333, 0.5, 0.4926], ["N", 0.0, 0.8333, 0.4926], ["N", 1.0, 0.3333, 0.4926], ["Ga", 0.1667, 0.6667, 0.4492], ["Ga", 0.3333, 1.0, 0.4492], ["Ga", 0.1667, 0.1667, 0.4492], ["Ga", 0.3333, 0.5, 0.4492], ["Ga", 0.5, 0.8333, 0.4492], ["Ga", 0.5, 0.3333, 0.4492], ["Ga", 0.6667, 0.6667, 0.4492], ["Ga", 0.8333, 1.0, 0.4492], ["Ga", 0.6667, 0.1667, 0.4492], ["Ga", 0.8333, 0.5, 0.4492], ["Ga", 0.0, 0.8333, 0.4492], ["Ga", 1.0, 0.3333, 0.4492], ["N", 0.0, 0.5, 0.435], ["N", 0.1667, 0.8333, 0.435], ["N", 0.0, 0.0, 0.435], ["N", 0.1667, 0.3333, 0.435], ["N", 0.3333, 0.6667, 0.435], ["N", 0.3333, 0.1667, 0.435], ["N", 0.5, 0.5, 0.435], ["N", 0.6667, 0.8333, 0.435], ["N", 0.5, 0.0, 0.435], ["N", 0.6667, 0.3333, 0.435], ["N", 0.8333, 0.6667, 0.435], ["N", 0.8333, 0.1667, 0.435], ["Ga", 0.0, 0.5, 0.3916], ["Ga", 0.1667, 0.8333, 0.3916], ["Ga", 0.0, 0.0, 0.3916], ["Ga", 0.1667, 0.3333, 0.3916], ["Ga", 0.3333, 0.6667, 0.3916], ["Ga", 0.3333, 0.1667, 0.3916], ["Ga", 0.5, 0.5, 0.3916], ["Ga", 0.6667, 0.8333, 0.3916], ["Ga", 0.5, 0.0, 0.3916], ["Ga", 0.6667, 0.3333, 0.3916], ["Ga", 0.8333, 0.6667, 0.3916], ["Ga", 0.8333, 0.1667, 0.3916], ["N", 0.1667, 0.6667, 0.3774], ["N", 0.3333, 1.0, 0.3774], ["N", 0.1667, 0.1667, 0.3774], ["N", 0.3333, 0.5, 0.3774], ["N", 0.5, 0.8333, 0.3774], ["N", 0.5, 0.3333, 0.3774], ["N", 0.6667, 0.6667, 0.3774], ["N", 0.8333, 1.0, 0.3774], ["N", 0.6667, 0.1667, 0.3774], ["N", 0.8333, 0.5, 0.3774], ["N", 0.0, 0.8333, 0.3774], ["N", 1.0, 0.3333, 0.3774], ["H", 0.3333, 1.0, 0.3548], ["H", 0.1667, 0.1667, 0.3548], ["H", 0.3333, 0.5, 0.3548], ["H", 0.5, 0.8333, 0.3548], ["H", 0.6667, 0.6667, 0.3548], ["H", 0.6667, 0.1667, 0.3548], ["H", 0.8333, 0.5, 0.3548], ["H", 0.0, 0.8333, 0.3548], ["H", 1.0, 0.3333, 0.3548], ["Ga", 0.9973, 0.4929, 0.9993], ["Ga", 0.168, 0.8391, 0.0028], ["Ga", 0.0031, 0.0053, 0.0034], ["Ga", 0.1686, 0.3353, 0.9982], ["Ga", 0.3382, 0.6785, 0.9986], ["Ga", 0.3342, 0.1721, 0.0016], ["Ga", 0.5118, 0.5054, 0.9969], ["Ga", 0.6714, 0.8363, 0.0008], ["Ga", 0.5099, 0.0061, 0.9978], ["Ga", 0.6654, 0.3346, 0.0005], ["Ga", 0.8404, 0.6728, 0.0018], ["Ga", 0.8393, 0.1669, 0.0002], ["N", 0.1648, 0.666, 0.0131], ["N", 0.3419, 0.0057, 0.0132], ["N", 0.169, 0.1723, 0.0156], ["N", 0.3405, 0.5074, 0.0102], ["N", 0.5056, 0.8397, 0.0143], ["N", 0.5017, 0.3388, 0.0149], ["N", 0.6705, 0.6692, 0.0141], ["N", 0.8347, 0.0004, 0.0158], ["N", 0.6729, 0.1707, 0.0138], ["N", 0.8347, 0.5014, 0.0136], ["N", 0.0038, 0.8387, 0.0165], ["N", 0.0045, 0.3337, 0.0149], ["Ga", 0.1661, 0.6655, 0.057], ["Ga", 0.3359, 0.0016, 0.0572], ["Ga", 0.167, 0.1681, 0.0581], ["Ga", 0.3347, 0.5008, 0.0557], ["Ga", 0.5009, 0.8347, 0.0573], ["Ga", 0.5005, 0.3349, 0.0576], ["Ga", 0.6663, 0.6665, 0.0573], ["Ga", 0.833, 0.0001, 0.0582], ["Ga", 0.6675, 0.1668, 0.057], ["Ga", 0.8336, 0.4997, 0.0572], ["Ga", 0.0001, 0.8339, 0.0588], ["Ga", 0.0008, 0.333, 0.0575], ["N", 0.0, 0.5, 0.0718], ["N", 0.1667, 0.8333, 0.0718], ["N", 0.0, 0.0, 0.0718], ["N", 0.1667, 0.3333, 0.0718], ["N", 0.3333, 0.6667, 0.0718], ["N", 0.3333, 0.1667, 0.0718], ["N", 0.5, 0.5, 0.0718], ["N", 0.6667, 0.8333, 0.0718], ["N", 0.5, 0.0, 0.0718], ["N", 0.6667, 0.3333, 0.0718], ["N", 0.8333, 0.6667, 0.0718], ["N", 0.8333, 0.1667, 0.0718], ["Ga", 0.0, 0.5, 0.1151], ["Ga", 0.1667, 0.8333, 0.1151], ["Ga", 0.0, 0.0, 0.1151], ["Ga", 0.1667, 0.3333, 0.1151], ["Ga", 0.3333, 0.6667, 0.1151], ["Ga", 0.3333, 0.1667, 0.1151], ["Ga", 0.5, 0.5, 0.1151], ["Ga", 0.6667, 0.8333, 0.1151], ["Ga", 0.5, 0.0, 0.1151], ["Ga", 0.6667, 0.3333, 0.1151], ["Ga", 0.8333, 0.6667, 0.1151], ["Ga", 0.8333, 0.1667, 0.1151], ["N", 0.1667, 0.6667, 0.1293], ["N", 0.3333, 1.0, 0.1293], ["N", 0.1667, 0.1667, 0.1293], ["N", 0.3333, 0.5, 0.1293], ["N", 0.5, 0.8333, 0.1293], ["N", 0.5, 0.3333, 0.1293], ["N", 0.6667, 0.6667, 0.1293], ["N", 0.8333, 1.0, 0.1293], ["N", 0.6667, 0.1667, 0.1293], ["N", 0.8333, 0.5, 0.1293], ["N", 0.0, 0.8333, 0.1293], ["N", 1.0, 0.3333, 0.1293], ["Ga", 0.1667, 0.6667, 0.1727], ["Ga", 0.3333, 1.0, 0.1727], ["Ga", 0.1667, 0.1667, 0.1727], ["Ga", 0.3333, 0.5, 0.1727], ["Ga", 0.5, 0.8333, 0.1727], ["Ga", 0.5, 0.3333, 0.1727], ["Ga", 0.6667, 0.6667, 0.1727], ["Ga", 0.8333, 1.0, 0.1727], ["Ga", 0.6667, 0.1667, 0.1727], ["Ga", 0.8333, 0.5, 0.1727], ["Ga", 0.0, 0.8333, 0.1727], ["Ga", 1.0, 0.3333, 0.1727], ["N", 0.0, 0.5, 0.1869], ["N", 0.1667, 0.8333, 0.1869], ["N", 0.0, 0.0, 0.1869], ["N", 0.1667, 0.3333, 0.1869], ["N", 0.3333, 0.6667, 0.1869], ["N", 0.3333, 0.1667, 0.1869], ["N", 0.5, 0.5, 0.1869], ["N", 0.6667, 0.8333, 0.1869], ["N", 0.5, 0.0, 0.1869], ["N", 0.6667, 0.3333, 0.1869], ["N", 0.8333, 0.6667, 0.1869], ["N", 0.8333, 0.1667, 0.1869], ["Ga", 0.0, 0.5, 0.2303], ["Ga", 0.1667, 0.8333, 0.2303], ["Ga", 0.0, 0.0, 0.2303], ["Ga", 0.1667, 0.3333, 0.2303], ["Ga", 0.3333, 0.6667, 0.2303], ["Ga", 0.3333, 0.1667, 0.2303], ["Ga", 0.5, 0.5, 0.2303], ["Ga", 0.6667, 0.8333, 0.2303], ["Ga", 0.5, 0.0, 0.2303], ["Ga", 0.6667, 0.3333, 0.2303], ["Ga", 0.8333, 0.6667, 0.2303], ["Ga", 0.8333, 0.1667, 0.2303], ["N", 0.1667, 0.6667, 0.2444], ["N", 0.3333, 1.0, 0.2444], ["N", 0.1667, 0.1667, 0.2444], ["N", 0.3333, 0.5, 0.2444], ["N", 0.5, 0.8333, 0.2444], ["N", 0.5, 0.3333, 0.2444], ["N", 0.6667, 0.6667, 0.2444], ["N", 0.8333, 1.0, 0.2444], ["N", 0.6667, 0.1667, 0.2444], ["N", 0.8333, 0.5, 0.2444], ["N", 0.0, 0.8333, 0.2444], ["N", 1.0, 0.3333, 0.2444], ["H", 0.3333, 1.0, 0.2671], ["H", 0.1667, 0.1667, 0.2671], ["H", 0.3333, 0.5, 0.2671], ["H", 0.5, 0.8333, 0.2671], ["H", 0.6667, 0.6667, 0.2671], ["H", 0.6667, 0.1667, 0.2671], ["H", 0.8333, 0.5, 0.2671], ["H", 0.0, 0.8333, 0.2671], ["H", 1.0, 0.3333, 0.2671], ["Al", 0.1211, 0.4745, 0.7331], ["Al", 0.7122, 0.7264, 0.835], ["Al", 0.33, 0.0457, 0.9036], ["O", 0.9979, 0.5465, 0.8546], ["O", 0.346, 0.2966, 0.717], ["O", 0.1604, 0.3197, 0.755], ["O", 0.964, 0.7312, 0.8065], ["O", 0.7507, 0.7703, 0.7163], ["O", 0.802, 0.6547, 0.8554], ["O", 0.3235, 0.888, 0.9096], ["O", 0.8539, 0.1434, 0.9604], ["O", 0.4597, 0.4531, 0.6615], ["O", 0.3572, 0.5351, 0.8734], ["Al", 0.2876, 0.947, 0.7744], ["Al", 0.8421, 0.4567, 0.7439], ["Al", 0.3208, 0.3629, 0.8773], ["Al", 0.7183, 0.5193, 0.8816], ["O", 0.6367, 0.7923, 0.8625], ["O", 0.3944, 0.104, 0.7563], ["O", 0.8326, 0.8759, 0.8167], ["Al", 0.6862, 0.9661, 0.8756], ["O", 0.6301, 0.1365, 0.7586], ["Al", 0.256, 0.9378, 0.8392], ["Pr", 0.214, 0.6455, 0.8823], ["Al", 0.5447, 0.8673, 0.9388], ["O", 0.8089, 0.5407, 0.9152], ["O", 0.5341, 0.1745, 0.8167], ["O", 0.0523, 0.0821, 0.8156], ["Al", 0.256, 0.7536, 0.7359], ["O", 0.8829, 0.0296, 0.7144], ["O", 0.3723, 0.8759, 0.831], ["O", 0.564, 0.5071, 0.9559], ["O", 0.6133, 0.0693, 0.8648], ["O", 0.6362, 0.3504, 0.6615], ["Al", 0.9364, 0.4899, 0.9257], ["Al", 0.5055, 0.8252, 0.6813], ["Al", 0.6238, 0.112, 0.6824], ["O", 0.3342, 0.8993, 0.7099], ["O", 0.6758, 0.3588, 0.8658], ["O", 0.0909, 0.6593, 0.9228], ["O", 0.4757, 0.5428, 0.7529], ["Al", 0.1721, 0.1834, 0.9377], ["O", 0.9666, 0.434, 0.9603], ["O", 0.0392, 0.418, 0.905], ["O", 0.7013, 0.4006, 0.7666], ["O", 0.7974, 0.1942, 0.6644], ["Al", 0.5185, 0.6602, 0.888], ["O", 0.0392, 0.3379, 0.7071], ["O", 0.961, 0.9878, 0.6623], ["O", 0.5064, 0.9756, 0.6585], ["O", 0.6164, 0.3034, 0.9611], ["Al", 0.0318, 0.6519, 0.6833], ["Al", 0.7485, 0.4898, 0.6869], ["O", 0.5272, 0.1731, 0.703], ["O", 0.2049, 0.9712, 0.8048], ["O", 0.4026, 0.8787, 0.7632], ["O", 0.154, 0.8105, 0.6628], ["O", 0.651, 0.8573, 0.7607], ["O", 0.5519, 0.0232, 0.9559], ["O", 0.2581, 0.6088, 0.7532], ["O", 0.4655, 0.653, 0.7015], ["O", 0.9807, 0.2655, 0.8133], ["Al", 0.8651, 0.0555, 0.8162], ["O", 0.7038, 0.9775, 0.9138], ["O", 0.8682, 0.0915, 0.7718], ["O", 0.9164, 0.6335, 0.7224], ["O", 0.157, 0.249, 0.8624], ["O", 0.4415, 0.3546, 0.85], ["Pr", 0.8648, 0.3026, 0.8669], ["Al", 0.9841, 0.2893, 0.9376], ["Al", 0.8436, 0.9931, 0.9389], ["Al", 0.5427, 0.0236, 0.8294], ["O", 0.1554, 0.8597, 0.9622], ["O", 0.3578, 0.7572, 0.9608], ["Al", 0.583, 0.6137, 0.7212], ["Pr", 0.1142, 0.1728, 0.6987], ["Al", 0.2458, 0.9602, 0.6867], ["O", 0.5677, 0.6054, 0.8156], ["O", 0.9693, 0.4102, 0.7574], ["O", 0.6766, 0.8454, 0.9597], ["Al", 0.968, 0.6787, 0.8415], ["O", 0.0002, 0.142, 0.9172], ["O", 0.6152, 0.5814, 0.9003], ["O", 0.8143, 0.389, 0.706], ["O", 0.3314, 0.3091, 0.9133], ["O", 0.6659, 0.8466, 0.6633], ["O", 0.8699, 0.8442, 0.9183], ["Al", 0.004, 0.9032, 0.7999], ["O", 0.3488, 0.0842, 0.8642], ["O", 0.2815, 0.4183, 0.8109], ["Al", 0.7311, 0.6377, 0.9342], ["Al", 0.5095, 0.2387, 0.8519], ["O", 0.5923, 0.9748, 0.7084], ["Al", 0.3483, 0.3605, 0.7537], ["Al", 0.8151, 0.9006, 0.6865], ["O", 0.9528, 0.8925, 0.7613], ["Al", 0.4713, 0.3209, 0.9407], ["O", 0.0057, 0.0076, 0.9622], ["Al", 0.0129, 0.8104, 0.7361], ["Al", 0.475, 0.3036, 0.6898], ["Al", 0.1383, 0.2653, 0.8242], ["Al", 0.8192, 0.9167, 0.7451], ["O", 0.8507, 0.0694, 0.8571], ["O", 0.9953, 0.4972, 0.6611], ["O", 0.3662, 0.6811, 0.6579], ["O", 0.3203, 0.2071, 0.9623], ["O", 0.103, 0.8352, 0.8596], ["Al", 0.6809, 0.0237, 0.771], ["O", 0.8641, 0.6391, 0.6653], ["O", 0.1421, 0.3126, 0.9576], ["Al", 0.3573, 0.527, 0.6734], ["O", 0.4888, 0.1909, 0.9161], ["Pr", 0.0148, 0.0058, 0.8757], ["Pr", 0.443, 0.6925, 0.7844], ["Al", 0.5496, 0.244, 0.7761], ["Al", 0.0129, 0.8678, 0.9435], ["Al", 0.486, 0.0371, 0.7321], ["O", 0.138, 0.6219, 0.7094], ["O", 0.4604, 0.7461, 0.9099], ["O", 0.6102, 0.478, 0.7072], ["Al", 0.4436, 0.4282, 0.8145], ["O", 0.8666, 0.7071, 0.9617], ["O", 0.7955, 0.2836, 0.9181], ["Al", 0.9955, 0.2757, 0.773], ["O", 0.1959, 0.3724, 0.6626], ["O", 0.1642, 0.023, 0.917], ["O", 0.1488, 0.8069, 0.7554], ["O", 0.6715, 0.0078, 0.8101], ["O", 0.1051, 0.9404, 0.7088], ["Al", 0.6318, 0.1887, 0.936], ["Al", 0.921, 0.3473, 0.6841], ["O", 0.3153, 0.1317, 0.6669], ["O", 0.4324, 0.3211, 0.7843], ["Al", 0.2379, 0.7891, 0.941]]}, "definitions": "The barrier for holes is the channel's valence edge less the insulator's, and that for electrons is the insulator's conduction edge less the channel's. By our own rule, the glass's valence edge passes over one filled level for every 20 anions, which in oxides usually puts it 0.2 to 0.7 eV under the highest, and with nitrogen can put it further. Its conduction edge passes over up to as many empty levels that are spread over fewer than ten atoms.", "run_times": ["r²SCAN and HSE06 on the channel's crystal in our DFT code (4 atoms): 11 s on 16 vCPUs (Intel Xeon).", "melt, quench and vibrations of the glass with PET-MAD, 6 runs (120 atoms): 2,309 to 3,077 s each on 4 vCPUs (AMD EPYC).", "r²SCAN relaxation of the glass in our DFT code, 6 runs (120 atoms): 86 to 641 s each on 16 vCPUs (AMD EPYC, Intel Xeon).", "levels of the glass in our DFT code, once with HSE06 and twice with dielectric-dependent PBE0, 6 runs (120 atoms): 146 to 392 s each on 16 vCPUs (AMD EPYC, Intel Xeon).", "melt and quench of the insulator on the channel with PET-MAD, 10 runs (302 atoms): 837 to 2,326 s each on 16 vCPUs (AMD EPYC, Intel Xeon).", "r²SCAN relaxation of the stack in our DFT code, 10 runs (392 atoms): 402 to 1,560 s each on 16 vCPUs (AMD EPYC, Intel Xeon)."]}